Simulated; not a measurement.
{"formula": "CsIn(SO4)2", "space_group": "P-3", "property": "band gap", "method": {"name": "HSE06, without phonons or spin–orbit coupling, but for the values that name the coupling", "program": "dft"}, "notes": ["HSE06's band edges were sought on its k-mesh, at points where the ground state's bands lie at or near their edges, and where its own levels pointed to a narrower gap. So a place that symmetry doesn't fix is usually taken from those bands, and is only rough.", "Coordinates of k are in the reciprocal axes of the conventional cell."], "values": {"band_gap_eV": 6.27, "gap_type": "indirect", "valence_top_at": "A", "conduction_bottom_at": "Γ", "least_direct_gap_eV": 6.41, "least_direct_gap_at": "near k = (0, 0, 0.11)", "band_gap_with_spin_orbit_eV": 6.26}, "structure": {"cell": {"a": 4.991, "c": 8.946}, "sites": [["Cs", "1a", 0, 0, 0], ["In", "1b", 0, 0, 0.5], ["S", "2d", "1/3", "2/3", 0.3], ["O", "2d", "1/3", "2/3", 0.1377], ["O", "6g", 0.0689, 0.3721, 0.3564]], "relaxed_in": "r²SCAN", "starting_structure": "a calculated one, made by putting other elements into a structure from the Materials Project or the Crystallography Open Database and relaxing it with the learned potential PET-OMat"}, "ground_state": {"method": "r²SCAN", "program": "dft", "energy_above_hull_meV_per_atom": 0, "band_gap_eV": 5.06, "magnetic_order": "none"}, "notes_on_the_results": {"notes": ["The gap with spin–orbit coupling is HSE06's, less the 0.01 eV that the coupling takes from the gap in r²SCAN on this structure."], "on_the_method": {"known_error": "In our tests on 19 crystals other than halides to which it gave over 6 eV, HSE06 missed the measured gap, mostly an edge of absorption, by 0.65 eV on average, and was usually too narrow."}}, "run_times": {"this_property": ["HSE06 single point with band energies (12 atoms, 36 k-points, bands at 3 k-points): 19 s on 16 vCPUs (AMD EPYC).", "r²SCAN+SOC single point with band energies (12 atoms, 75 k-points, with a search for the band edges over many further k-points): 9 s on 16 vCPUs (Intel Xeon).", "Together these used 7.5 vCPU-minutes.", "Of these, the runs added for a study of the band edges with spin–orbit coupling (methods run: r²SCAN+SOC) used 2.4 vCPU-minutes.", "A calculation may also rest on runs that weren't added for it."]}}